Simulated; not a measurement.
{"material": "amorphous As₃₅Sb₃₀Se₃₅", "family": "infrared chalcogenide glasses", "design": {"base": "As", "second": "Sb", "second_percent": 30, "third": "Se", "third_percent": 35, "fourth": null, "fourth_percent": 0}, "nominal_atomic_percent": {"As": 35.0, "Sb": 30.0, "Se": 35.0}, "method": "One cell of this glass, which learned potentials quenched from the melt and DFT then relaxed. One cell's values scatter about the glass's. The melts were cooled under a load, which was chosen to bring six trial glasses near their measured densities. So fast a quench leaves more disorder than a real glass has, and the composition may really crystallise or unmix. VASP then calculated the cells in r²SCAN+rVV10 at one k-point, without spin. A cell counts as relaxed if no force is over 0.15 eV/Å. A learned potential proposes how the ions follow a strain or a field, and directions in which it slides are pinned. That can leave one cell's modulus a fifth too high. The moduli are Voigt's averages, an upper bound. Neighbours are counted within 0.4 Å of the sum of their covalent radii but not across four-membered rings, and their means are over the atoms. The mean bond length averages each kind of bond's median. The formation energy is from the elements' crystals and molecules, whose runs had their own cutoff and k-meshes, with no correction. The electrons' responses are plain r²SCAN's. The spectrum is of independent electrons on a finer mesh, with the empty bands raised by HSE06's shift. Tauc's line is fitted where α is 100,000 to 400,000 per cm. The index is at 1550 nm, from that spectrum alone. The index leaves out the defects' absorption, below the Tauc gap or under 0.25 eV in r²SCAN. A nearly gapless cell's index can be a fifth from the others'.", "check_against_measurements": {"summary": "Against measurements on chalcogenide films and glasses, this method's mean error, and its root-mean-square error in a change, were: density 3% low and 4% (32 cases, and 1 with no value); Young's modulus 14% low and 20% (32 cases); index 7% high and 11% (18 cases); dielectric constant κ 4% high and 24% (8 cases, and 2 with no value); Tauc gap 22% low and 29% (27 cases). Over amorphous materials of all sorts, they were 1% high and 2% for 50 bond lengths, and 1% high and 13% for 53 coordination numbers. Between like materials the Tauc gap did no better than predicting no change. There were too few cases to judge dielectric constant κ. No formation energy or thermal conductivity was compared.", "properties": {"density": {"bar": "met", "least_change_taken_as_resolved": "10%"}, "Young's modulus": {"bar": "missed, with an error in a change of 20%, against a bar of 13% and 44% for predicting no change", "least_change_taken_as_resolved": "22%"}, "refractive index": {"bar": "missed, with an error in a change of 11%, against a bar of 3.5% and 22% for predicting no change", "least_change_taken_as_resolved": "13%"}, "mean bond length": {"bar": "missed, with an error in a change of 2.7% among films, against a bar of 2% and 22% for predicting no change", "least_change_taken_as_resolved": "4%"}, "mean coordination number": {"bar": "missed, with an error in a change of 13% (15% among films), against a bar of 10% and 69% for predicting no change", "least_change_taken_as_resolved": "17%"}}, "failed": {"Tauc gap, between like materials": "an error in a change of 29%, against a bar of 9% and 24% for predicting no change"}}, "atoms_in_the_cell": {"As": 35, "Sb": 29, "Se": 35}, "density_g_per_cm3": 5.276, "youngs_modulus_gpa": 24.556, "mean_coordination": 2.727, "mean_bond_length_angstrom": 2.62, "formation_energy_ev_per_atom": -0.021, "static_dielectric_constant": 30.708, "refractive_index": 4.357, "tauc_gap_ev": 0.684, "bulk_modulus_gpa": 20.371, "shear_modulus_gpa": 9.451, "electronic_dielectric_constant": 16.328, "hse06_gap_between_levels_at_gamma_ev": 0.749, "failures": [], "structure_from_the_learned_potential": {"cubic_cell_side_angstrom": 14.05, "positions_angstrom": {"As": [[11.316, 0.379, 12.463], [1.503, 4.76, 12.766], [8.32, 10.273, 9.133], [8.723, 5.354, 5.718], [11.867, 5.984, 3.032], [13.673, 3.654, 11.525], [9.392, 7.36, 10.306], [6.768, 0.96, 2.802], [8.483, 2.758, 3.182], [8.986, 8.529, 12.4], [8.092, 1.818, 6.769], [5.052, 5.731, 12.084], [9.906, 2.183, 5.176], [13.28, 5.46, 1.036], [0.125, 12.424, 5.133], [11.301, 13.075, 0.532], [8.91, 13.384, 1.083], [4.235, 12.71, 13.994], [7.266, 4.597, 12.083], [6.818, 0.866, 13.04], [0.482, 4.414, 7.979], [4.497, 1.133, 13.824], [8.421, 7.724, 6.434], [0.96, 10.635, 3.603], [4.601, 1.954, 2.152], [13.258, 7.958, 3.469], [1.555, 1.679, 6.71], [7.334, 4.088, 7.326], [12.591, 5.856, 11.441], [10.19, 8.814, 8.421], [0.585, 7.559, 1.462], [6.103, 12.635, 12.354], [12.004, 0.668, 2.223], [10.549, 5.148, 10.228], [12.447, 2.426, 13.372]], "Sb": [[6.484, 2.294, 10.738], [4.25, 9.046, 2.425], [7.601, 11.159, 0.097], [10.792, 10.567, 12.044], [0.984, 0.31, 2.784], [8.615, 0.752, 9.301], [5.685, 8.387, 12.501], [4.988, 5.391, 0.726], [8.162, 12.029, 7.13], [10.93, 3.126, 1.791], [12.017, 3.256, 7.149], [5.2, 3.564, 5.68], [3.048, 4.45, 9.009], [2.147, 9.851, 11.359], [12.951, 10.83, 6.978], [1.246, 5.394, 5.504], [10.941, 13.758, 4.498], [3.493, 3.133, 11.908], [5.914, 0.729, 5.346], [13.637, 6.776, 9.031], [2.819, 8.425, 7.691], [6.463, 8.586, 8.027], [13.153, 0.212, 9.14], [7.552, 9.271, 4.352], [11.697, 10.009, 2.756], [2.469, 13.128, 6.311], [10.885, 7.382, 14.001], [1.52, 3.967, 1.307], [3.512, 13.206, 10.263]], "Se": [[3.988, 6.104, 7.096], [2.053, 1.54, 10.489], [10.136, 3.27, 13.393], [13.085, 13.104, 11.565], [3.196, 10.56, 4.398], [11.013, 10.063, 5.398], [9.609, 8.665, 1.942], [4.216, 2.425, 7.855], [3.225, 8.717, 13.406], [6.1, 11.206, 2.197], [5.533, 7.656, 4.259], [1.508, 12.358, 8.686], [2.288, 12.572, 12.498], [1.22, 1.461, 0.459], [2.203, 2.868, 4.746], [12.521, 9.393, 13.654], [11.284, 2.178, 9.535], [6.436, 7.59, 0.848], [12.009, 9.425, 10.087], [2.115, 7.338, 10.029], [0.609, 8.111, 6.428], [11.375, 12.692, 8.063], [7.226, 6.632, 9.717], [9.047, 12.437, 3.296], [3.72, 13.992, 3.172], [0.879, 12.041, 1.605], [12.95, 4.445, 4.56], [11.078, 5.787, 7.973], [13.286, 1.103, 6.121], [7.454, 4.9, 3.604], [6.479, 13.288, 8.654], [2.481, 6.786, 2.716], [6.155, 10.843, 5.957], [7.004, 3.768, 0.317], [4.312, 10.409, 10.15]]}}, "structure_relaxed_by_dft": {"cubic_cell_side_angstrom": 14.106, "positions_angstrom": {"As": [[11.474, 0.341, 12.656], [1.463, 4.885, 12.72], [8.518, 10.308, 9.167], [8.675, 5.41, 5.656], [12.013, 6.074, 2.964], [13.707, 3.639, 11.573], [9.445, 7.353, 10.54], [6.865, 0.894, 2.919], [8.47, 2.83, 3.109], [9.092, 8.778, 12.511], [7.974, 1.965, 6.722], [5.052, 5.71, 12.279], [9.838, 2.372, 5.163], [13.45, 5.368, 1.043], [0.123, 12.518, 5.104], [11.436, 13.225, 0.763], [9.02, 13.558, 1.195], [4.472, 12.5, 13.979], [7.255, 4.514, 12.131], [7.049, 0.684, 12.934], [0.22, 4.188, 8.012], [4.702, 0.87, 13.73], [8.597, 7.805, 6.285], [0.964, 10.719, 3.568], [4.752, 1.796, 1.962], [13.462, 8.048, 3.325], [1.585, 1.604, 6.725], [7.155, 4.261, 7.229], [12.575, 5.825, 11.423], [10.359, 8.711, 8.645], [0.632, 7.546, 1.27], [6.358, 12.44, 12.33], [12.082, 0.885, 2.363], [10.422, 5.008, 10.48], [12.546, 2.454, 13.499]], "Sb": [[6.485, 2.181, 10.748], [4.232, 9.05, 2.406], [7.844, 11.285, 0.251], [10.849, 10.864, 11.894], [1.066, 0.309, 2.74], [8.596, 0.775, 9.167], [5.676, 8.403, 12.414], [5.167, 5.488, 0.878], [8.326, 12.007, 7.09], [10.906, 3.282, 1.802], [11.857, 3.085, 7.42], [5.045, 3.768, 5.586], [2.966, 4.565, 8.955], [2.172, 9.909, 11.456], [13.084, 10.862, 6.956], [0.992, 5.274, 5.605], [10.922, 14.001, 4.589], [3.467, 3.445, 11.628], [5.763, 0.906, 5.363], [13.414, 6.627, 8.894], [2.747, 8.432, 7.882], [6.68, 8.628, 7.99], [13.257, 0.11, 9.286], [7.469, 9.256, 4.255], [11.844, 10.157, 2.831], [2.464, 13.085, 6.345], [11.024, 7.76, 14.059], [1.705, 3.94, 1.124], [3.335, 13.56, 10.254]], "Se": [[4.418, 6.368, 7.671], [1.829, 1.546, 10.49], [10.176, 3.155, 13.446], [13.203, 13.011, 11.777], [3.182, 10.582, 4.387], [11.156, 9.978, 5.427], [9.769, 8.794, 2.046], [4.309, 2.587, 7.853], [3.25, 8.665, 13.455], [6.141, 11.401, 2.191], [5.409, 7.706, 4.331], [1.5, 12.309, 8.713], [2.45, 12.54, 12.493], [1.259, 1.457, 0.378], [2.011, 2.74, 4.658], [12.539, 9.882, 13.694], [11.395, 2.148, 9.857], [6.6, 7.665, 0.791], [12.138, 9.471, 10.134], [1.662, 7.276, 10.043], [0.591, 7.971, 6.48], [11.483, 12.636, 8.171], [7.233, 6.789, 9.86], [9.192, 12.487, 3.357], [3.752, 13.98, 3.055], [0.891, 12.069, 1.535], [12.571, 4.926, 5.007], [10.567, 5.424, 8.133], [13.363, 0.973, 6.407], [7.386, 4.962, 3.552], [6.581, 13.254, 8.575], [2.51, 6.859, 2.614], [6.262, 10.957, 5.875], [7.007, 3.663, 0.297], [4.346, 10.015, 10.143]]}}, "run_times": ["melt and quench on a learned NEP in LAMMPS, and an anneal on PET-MAD-S 1.6, 6 runs (98 to 102 atoms): 772 to 1,178 s each on 4 vCPUs (AMD EPYC, Intel Xeon).", "r²SCAN+rVV10 relaxation in VASP, 6 runs (98 to 102 atoms): 893 to 2,186 s each on 16 vCPUs (AMD EPYC, Intel Xeon).", "r²SCAN response to a field in VASP, 2 runs (98 to 99 atoms): 2,693 to 8,177 s each on 16 vCPUs (AMD EPYC).", "r²SCAN+rVV10 force constants in VASP, 2 runs (98 to 99 atoms): 541 to 872 s each on 16 vCPUs (AMD EPYC, Intel Xeon).", "r²SCAN+rVV10 elastic constants in VASP, 6 runs (98 to 102 atoms): 803 to 1,860 s each on 16 vCPUs (AMD EPYC, Intel Xeon).", "HSE06 levels in VASP, 4 runs (98 to 99 atoms): 217 to 254 s each on 16 vCPUs (AMD EPYC).", "r²SCAN optical spectrum in VASP, 4 runs (98 to 99 atoms): 516 to 1,262 s each on 16 vCPUs (AMD EPYC).", "r²SCAN response to a field in VASP, with no result, 2 runs: 85 to 3,947 s each on 16 vCPUs (AMD EPYC, Intel Xeon)."]}